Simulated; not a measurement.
{"formula": "C7H8N6O2S", "space_group": "P-1", "property": "Bader charges", "method": {"name": "r²SCAN+rVV10, with Bader's analysis of the density", "program": "our DFT code", "known_error": "In our tests on over 100 crystals, our DFT code's and VASP's mean charges of an element differed by 0.01 e in the median, and by about 0.3 e at most, in perchlorates, where our DFT code's match a calculation with all the electrons."}, "notes": ["Sites are numbered by element in the order of the structure's list, and are given only where an element's atoms differ by 0.05 e or more.", "A Bader charge is not an oxidation state: in a salt it's usually smaller, and in an alloy it also counts how the atoms share the space.", "Our own script averages the atoms' charges, and gives any maximum of the density on a bond between two like atoms of a non-metal or metalloid to those atoms."], "caution": "The crystal's structure or ground state is in some doubt; see the notes after the results.", "values": {"mean_charges_e": {"C": 0.61, "H": 0.21, "O": -0.51, "N": -0.86, "S": 0.25}, "charges_of_unlike_sites_e": {"C1": 0.5, "C2": 0.36, "C3": 0.46, "C4": 0.86, "C5": 1.05, "C6": 1.06, "C7": -0.01, "H1": 0.19, "H2": 0.15, "H3": 0.1, "H4": 0.09, "H5": 0.04, "H6": 0.5, "H7": 0.08, "H8": 0.51, "N1": -0.77, "N2": -1.3, "N3": 0.28, "N4": -0.78, "N5": -1.26, "N6": -1.35}, "mean_basin_volumes_Å3": {"C": 8.1, "H": 4.9, "O": 16.5, "N": 13.1, "S": 24.9}}, "structure": {"cell": {"a": 7.248, "b": 8.277, "c": 8.324, "alpha": 101.28, "beta": 95.31, "gamma": 102.84}, "sites": [["C", "2i", 0.0114, 0.2242, 0.4032], ["C", "2i", 0.1982, 0.3462, 0.4057], ["C", "2i", 0.2051, 0.5003, 0.1762], ["C", "2i", 0.256, 0.4667, 0.0205], ["C", "2i", 0.2693, 0.0038, 0.6318], ["C", "2i", 0.3044, 0.2628, 0.1253], ["C", "2i", 0.3654, 0.1107, 0.1544], ["H", "2i", 0.1507, 0.6002, 0.2446], ["H", "2i", 0.1939, 0.469, 0.4797], ["H", "2i", 0.3165, 0.3054, 0.4631], ["H", "2i", 0.2801, -0.0039, 0.0679], ["H", "2i", 0.3537, 0.0933, 0.2798], ["H", "2i", 0.4042, 0.2348, 0.7747], ["H", "2i", 0.5148, 0.1244, 0.1359], ["H", "2i", 0.4701, 0.851, 0.3834], ["O", "2i", 0.2054, 0.7037, 0.944], ["O", "2i", 0.3004, 0.5195, 0.7672], ["N", "2i", 0.1111, 0.7405, 0.5001], ["N", "2i", 0.2362, 0.3689, 0.2413], ["N", "2i", 0.2538, 0.569, 0.9033], ["N", "2i", 0.2706, 0.8684, 0.5172], ["N", "2i", 0.3161, 0.3208, 0.989], ["N", "2i", 0.4084, 0.1467, 0.6716], ["S", "2i", 0.0616, 0.9789, 0.7247]], "relaxed_in": "r²SCAN+rVV10", "starting_structure": "a measured one from the Crystallography Open Database"}, "ground_state": {"method": "r²SCAN+rVV10", "program": "our DFT code", "energy_above_hull_meV_per_atom": 335, "magnetic_order": "none"}, "notes_on_the_results": {"notes": ["The remaining notes are on the crystal's structure and ground state.", "Its volume ends 7% smaller and its cell's a ends 7% shorter than in the measured structure from which it began. The calculation leaves out thermal and zero-point expansion.", "In our tests on crystals of molecules, so narrow a gap in r²SCAN+rVV10 was typically 25 to 40% narrower than HSE06's, which may itself be too narrow."]}, "run_times": {"this_property": ["Our DFT code, r²SCAN+rVV10 single point with Bader charges (48 atoms, 96 k-points): 34 s on 16 vCPUs (AMD EPYC)."]}}